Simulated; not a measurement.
{"formula": "TiRhZn", "space_group": "P-3m1", "property": "optical response and colour of a metal", "method": {"name": "r²SCAN", "program": "dft", "known_error": "In our tests on 21 metals, its reflectance near 633 nm missed the measured one by 4 percentage points in the median, but by 19 to 28 in copper, TiN and AuAl₂, and in an earlier test by 38 in VN."}, "notes": ["The spectrum is that of independent particles, without local fields or spin–orbit coupling. The free electrons' damping isn't calculated, but taken as 0.1 eV. The transitions between bands are smeared by 0.1 eV, and their lifetimes, which would smooth peaks and dips, are left out.", "A reflectance is a flat surface's at normal incidence, and the colour is that of its mirror reflection in daylight. They and ε are means over polarisations. The film is free-standing and has that mean ε, and the sunlight is AM1.5G. The sphere is far smaller than the wavelength, and a value for a range is a mean over photon energy. The dip is the lowest clear local minimum from 390 to 750 nm, and its place is only rough.", "The lowest plasmon is taken as the first energy at which ε₁ rises through zero with an ε₂ under 2, or under 5 if that zero is sharp. The strongest peak of energy loss can lie far higher. Over 8 eV ε₁ often grazes zero, so the plasmon can be many eV wide, and another zero could have counted. Its energy hasn't been tested against measurement."], "values": {"unscreened_plasma_energy_of_free_electrons_eV": 3.32, "least_unscreened_plasma_energy_over_polarisations_eV": 2.94, "polarisation_of_plasmon_and_onset": "across c", "lowest_plasmon_eV": 14.65, "interband_onset_eV": null, "reflectance_percent": {"450 nm": 47, "550 nm": 49, "633 nm": 55, "650 nm": 56}, "permittivity_at_633_nm": {"ε1": -1.9, "ε2": 21}, "dip_in_reflectance": {"wavelength_nm": 440, "reflectance_percent": 46}, "interband_ε2": {"0.5 eV": 60, "0.75 eV": 32, "1 eV": 34, "1.25 eV": 43, "1.5 eV": 33, "2 eV": 20, "3 eV": 17, "5 eV": 11}, "plasmonic_quality_−ε1/ε2_at_633_nm": 0.09, "colour_CIELAB": {"L*": 76, "a*": 3, "b*": 3, "C*": 4}, "sunlight_absorbed_by_an_opaque_piece_percent": 43, "daylight_through_a_10_nm_film_percent": 25, "width_of_hyperbolic_range_eV": 0.0, "absorption_of_a_small_sphere_in_water_um2_per_um3": {"400 to 700 nm": 13, "700 to 1350 nm": 4.0}, "mean_interband_ε2_from_800_to_2500_nm": 39}, "structure": {"cell": {"a": 4.361, "c": 5.253}, "sites": [["Ti", "2d", "1/3", "2/3", 0.1898], ["Rh", "2d", "1/3", "2/3", 0.7008], ["Zn", "1a", 0, 0, 0], ["Zn", "1b", 0, 0, 0.5]], "relaxed_in": "r²SCAN", "starting_structure": "a calculated one from the Open Quantum Materials Database"}, "ground_state": {"method": "r²SCAN", "program": "dft", "energy_above_hull_meV_per_atom": 26, "magnetic_order": "none"}, "notes_on_the_results": {"notes": ["The free electrons' plasma energy is 3.32 eV (3.5 across c and 2.9 along c). The plasmon is given for light polarised across c, where the crystal conducts best. That polarisation's ε₁ first rises through zero at 0.84 eV, but with an ε₂ of 32 that is too damped to count as a plasmon. The lowest zero that is sharp, or has little loss, is the plasmon at 14.65 eV.", "Up to 8 eV, the mean ε₂ of the transitions between bands has local peaks of 43 at 1.2 eV and 5.6 at 7.1 eV. For light polarised across c, the ε₂ of the transitions between bands is already over 1 at 0.3 eV, the lowest energy that is looked at, so no onset is given. A clear window, in which it stays under 1 just above the plasmon, is looked for only where the plasmon lies under 5 eV.", "At 633 nm, by axis, ε is −0.25 + 17i across c and −5.2 + 27i along c. Depending on the polarisation, it reflects 52% across c and 62% along c, a contrast of 10 points.", "The absorption of a small sphere of it in water has no strong, clear peak between 0.5 and 5 eV, but rises to 46 μm² per μm³ by 5 eV. The sphere's plasmon needs ε₁ near −3.5 and a small ε₂.", "From 1.98 eV to 2.45 eV, ε₁ is negative for one polarisation and positive for another, and that is the widest of several such stretches. But to count as hyperbolic it has to be larger in size than ε₂ in both, and no such range is 0.05 eV wide. Within that stretch it comes nearest at 2.17 eV, where ε is 2.9 + 16i across c and −3.6 + 20i along c."]}, "run_times": {"this_property": ["r²SCAN single point with independent-particle optics (6 atoms, 800 k-points, 90 bands, k·p interpolation between the k-points): 77 s on 4 vCPUs (Intel Xeon)."]}}